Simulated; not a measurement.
{"series": "Ca through sheets with one metal vacancy", "what_changes": "the sheet", "about": "These values are gathered from the members' own records, and the series may have further members that aren't given here. A pair of members is compared in the methods that have both. The methods disagree on it if two put it in opposite orders, each by more than any stated margin, and it's otherwise too close to tell if one is within that margin. Signs are counted likewise. A percentage is null where the mean size is within the margin. Agreement between methods doesn't show that they're right.", "quantities": [{"quantity": "the barrier for one neutral atom to pass through, from where it lands on the upper face (0 where it falls into the opening; a low one can hide a deep trap, as it leaves out the energy to get away), in eV", "methods_and_checks": ["Plane-wave PAW DFT in our DFT code, on a neutral, free-standing sheet. r²SCAN+rVV10 (in TaS₂ and NbS₂, rev-vdW-DF2) relaxed the minima and paths, which the learned potential PET-MAD-S 1.6 proposed, and the other functionals are single points at its structures. The barriers are unchecked, as we found no measured one for a metal's passage through a known opening. Against related measurements, mostly on supported sheets or bulk crystals, r²SCAN+rVV10 missed two of our marks. Taking a top under the free atom's energy plus 0.3 eV as passable, it gave 4 of 5 reported outcomes (3 of them inferred with DFT's help), but not the only one that was blocked, Au at bilayer silica. For K on graphene it gave a binding 46% (0.46 eV) stronger, and a height just over 7% lower, than those on graphite, against marks of 25% and 7%. It met our marks on 6 bond lengths in graphene's holes (1.2% off on average; 4 are EXAFS fits of N-doped carbon powders) and on adatoms' sites and magnetism (5 of 6 right, but not Co's site). The search can miss a lower path or minimum. A second one, with other random starts and twice the effort, moved 5 of 58 random cases' barriers by over 0.1 eV: one down by 0.4 eV (53%), and four up by 8 to 14%. Another learned potential led DFT to a barrier over 0.1 eV lower in 2 of 27 (by 4 to 5%), and to such a deeper minimum in 1 of 28 (by 7% of its binding). Cells about twice as large moved 10 barriers by 0.05 eV on average (1.5% of their mean, but 45% of the smallest), and their binding energies by up to 7%, though the cases that depend most on the k-mesh weren't among them. In 4 cases VASP, on the same structures, differed by up to 0.02 eV in the barrier (at most 8%) and up to 0.13 eV in the binding energy (29% of that one)."], "members": [{"member": "monolayer 1H-MoSe₂", "note": "A trap lies on the path, out of which the atom has to climb about 2.2 eV in r²SCAN+rVV10, more than the barrier from above. In r²SCAN+rVV10 the opening holds the atom 4.9 eV more tightly than the perfect sheet does, so getting away costs more than passing.", "r²SCAN+rVV10": 0.37, "HSE06+rVV10": 0.14, "rev-vdW-DF2": 0.36, "RPBE": 0.37}, {"member": "monolayer 1H-MoS₂", "note": "A trap lies on the path, out of which the atom has to climb about 1.8 eV in r²SCAN+rVV10, more than the barrier from above. In r²SCAN+rVV10 the cell's moment is 0 μB at the upper landing and 2 at the top, so the barrier assumes that the spin changes freely on the way. In r²SCAN+rVV10 the opening holds the atom 5.0 eV more tightly than the perfect sheet does, so getting away costs more than passing.", "r²SCAN+rVV10": 0.5, "HSE06+rVV10": 0.29, "rev-vdW-DF2": 0.47, "RPBE": 0.51}, {"member": "monolayer 1H-MoTe₂", "note": "A trap lies on the path, out of which the atom has to climb about 2.6 eV in r²SCAN+rVV10, more than the barrier from above. In r²SCAN+rVV10 the opening holds the atom 3.8 eV more tightly than the perfect sheet does, so getting away costs more than passing.", "r²SCAN+rVV10": 0.69, "HSE06+rVV10": 0.46, "rev-vdW-DF2": 0.74, "RPBE": 0.76}, {"member": "monolayer 1H-TaS₂", "note": "A trap lies on the path, out of which the atom has to climb about 1.1 eV in rev-vdW-DF2, more than the barrier from above. In rev-vdW-DF2 the opening holds the atom 1.1 eV more tightly than the perfect sheet does, so getting away costs more than passing.", "rev-vdW-DF2": 0.45, "RPBE": 0.47}, {"member": "monolayer 1H-WSe₂", "note": "A trap lies on the path, out of which the atom has to climb about 2.5 eV in r²SCAN+rVV10, more than the barrier from above. On the way from below the atom meets a trap, out of which it has to climb about 2.5 eV in r²SCAN+rVV10, more than the barrier from that side. In r²SCAN+rVV10 the cell's moment is 0 μB at the upper landing and 2 at the top, so the barrier assumes that the spin changes freely on the way. In r²SCAN+rVV10 the opening holds the atom 5.3 eV more tightly than the perfect sheet does, so getting away costs more than passing.", "r²SCAN+rVV10": 0.54, "HSE06+rVV10": 0.33, "rev-vdW-DF2": 0.57, "RPBE": 0.57}, {"member": "monolayer 1H-WS₂", "note": "A trap lies on the path, out of which the atom has to climb about 2.0 eV in r²SCAN+rVV10, more than the barrier from above. In r²SCAN+rVV10 the opening holds the atom 5.2 eV more tightly than the perfect sheet does, so getting away costs more than passing.", "r²SCAN+rVV10": 0.64, "HSE06+rVV10": 0.43, "rev-vdW-DF2": 0.58, "RPBE": 0.63}, {"member": "monolayer 1T-PtSe₂", "note": "In r²SCAN+rVV10 the opening holds the atom 4.0 eV more tightly than the perfect sheet does, so getting away costs more than passing. At the landing from above the guest has pulled one of the sheet's atoms from its place, so the opening has changed.", "r²SCAN+rVV10": 1.65, "HSE06+rVV10": 1.75, "rev-vdW-DF2": 1.62, "RPBE": 1.75}]}, {"quantity": "the atom's binding energy in the deepest minimum that was found at the opening with the sheet's atoms in their places, from the free atom (positive where it binds), in eV", "methods_and_checks": ["Plane-wave PAW DFT in our DFT code, on a neutral, free-standing sheet. r²SCAN+rVV10 (in TaS₂ and NbS₂, rev-vdW-DF2) relaxed the minima and paths, which the learned potential PET-MAD-S 1.6 proposed, and the other functionals are single points at its structures. The barriers are unchecked, as we found no measured one for a metal's passage through a known opening. Against related measurements, mostly on supported sheets or bulk crystals, r²SCAN+rVV10 missed two of our marks. Taking a top under the free atom's energy plus 0.3 eV as passable, it gave 4 of 5 reported outcomes (3 of them inferred with DFT's help), but not the only one that was blocked, Au at bilayer silica. For K on graphene it gave a binding 46% (0.46 eV) stronger, and a height just over 7% lower, than those on graphite, against marks of 25% and 7%. It met our marks on 6 bond lengths in graphene's holes (1.2% off on average; 4 are EXAFS fits of N-doped carbon powders) and on adatoms' sites and magnetism (5 of 6 right, but not Co's site). The search can miss a lower path or minimum. A second one, with other random starts and twice the effort, moved 5 of 58 random cases' barriers by over 0.1 eV: one down by 0.4 eV (53%), and four up by 8 to 14%. Another learned potential led DFT to a barrier over 0.1 eV lower in 2 of 27 (by 4 to 5%), and to such a deeper minimum in 1 of 28 (by 7% of its binding). Cells about twice as large moved 10 barriers by 0.05 eV on average (1.5% of their mean, but 45% of the smallest), and their binding energies by up to 7%, though the cases that depend most on the k-mesh weren't among them. In 4 cases VASP, on the same structures, differed by up to 0.02 eV in the barrier (at most 8%) and up to 0.13 eV in the binding energy (29% of that one)."], "members": [{"member": "monolayer 1H-MoSe₂", "r²SCAN+rVV10": 6.36, "HSE06+rVV10": 6.41, "rev-vdW-DF2": 5.67, "RPBE": 4.92}, {"member": "monolayer 1H-MoS₂", "r²SCAN+rVV10": 6.78, "HSE06+rVV10": 7.08, "rev-vdW-DF2": 6.04, "RPBE": 5.23}, {"member": "monolayer 1H-MoTe₂", "r²SCAN+rVV10": 5.16, "HSE06+rVV10": 5.05, "rev-vdW-DF2": 4.61, "RPBE": 4.04}, {"member": "monolayer 1H-TaS₂", "rev-vdW-DF2": 5.88, "r²SCAN+rVV10": 6.54, "RPBE": 5.25}, {"member": "monolayer 1H-WSe₂", "r²SCAN+rVV10": 6.26, "HSE06+rVV10": 6.38, "rev-vdW-DF2": 5.48, "RPBE": 4.72}, {"member": "monolayer 1H-WS₂", "r²SCAN+rVV10": 6.42, "HSE06+rVV10": 6.59, "rev-vdW-DF2": 5.73, "RPBE": 4.9}, {"member": "monolayer 1T-PtSe₂", "note": "At the landing from above the guest has pulled one of the sheet's atoms from its place, so the opening has changed.", "r²SCAN+rVV10": 6.94, "HSE06+rVV10": 6.57, "rev-vdW-DF2": 6.08, "RPBE": 5.5}], "agreement": {"margin": 0.1, "all methods": {"on_each_member's_sign": {"agree": 7, "disagree": 0}, "on_each_pair's_order": {"agree": 16, "disagree": 1, "too_close_to_tell": 4}}, "rev-vdW-DF2 against r²SCAN+rVV10": {"on_each_member's_sign": {"agree": 7, "disagree": 0}, "on_each_pair's_order": {"agree": 18, "disagree": 0, "too_close_to_tell": 3}, "mean_difference": -0.71, "mean_absolute_difference_as_percent_of_the_mean_size": 11.2, "mean_absolute_difference_in_changes_between_members_as_percent_of_their_mean_size": 18.6}, "RPBE against r²SCAN+rVV10": {"on_each_member's_sign": {"agree": 7, "disagree": 0}, "on_each_pair's_order": {"agree": 18, "disagree": 0, "too_close_to_tell": 3}, "mean_difference": -1.41, "mean_absolute_difference_as_percent_of_the_mean_size": 22.3, "mean_absolute_difference_in_changes_between_members_as_percent_of_their_mean_size": 28.5}, "HSE06+rVV10 against r²SCAN+rVV10": {"on_each_member's_sign": {"agree": 6, "disagree": 0}, "on_each_pair's_order": {"agree": 11, "disagree": 1, "too_close_to_tell": 3}, "mean_difference": 0.0267, "mean_absolute_difference_as_percent_of_the_mean_size": 3.0, "mean_absolute_difference_in_changes_between_members_as_percent_of_their_mean_size": 40.5}}}]}